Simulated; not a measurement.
{"fragment": "TiI4", "formula": "TiI4", "face": "Ti₅Si₃(0001)", "about": "Part of a network of reactions for the thermal atomic layer deposition of Ti5Si3 on itself. The slab was cut from the crystal at rev-vdW-DF2's lattice (a = 7.444, c = 5.105 Å), and is 7.7 Å thick, with its lowest 53% of atoms held and Si and Ti outermost. In rev-vdW-DF2 it had the lowest surface energy of 13 endings of 3 low-index faces that aren't polar, each in its smallest cell, at chemical potentials midway between those of the film's equilibria with its two neighbouring solids. It's a magnet in rev-vdW-DF2, with up to 0.3 μB on an atom, and the learned potentials that proposed its structures take no spin. In rev-vdW-DF2's tests of this slab with Cl, CO and an adatom, a finer k-mesh than the energies' moved an energy of adsorption by up to 0.005 eV (0.2%), and more held layers by 0.08 eV (3.8%), where the percentages are of those energies' mean size. The moments lie in the slab's held underside, and the calculated crystal has none. They vary by a few μB a cell with the method and the k-mesh, at little cost in energy. r²SCAN+rVV10 would make the clean slab a stronger magnet, and 10 meV an atom lower than without spin, but that state isn't used.", "method": "Plane-wave PAW DFT. rev-vdW-DF2 made the structures and vibrations, from starts that learned potentials proposed, and r²SCAN+rVV10, optB88-vdW and RPBE are single points on those structures. optB88-vdW is close kin to rev-vdW-DF2, so their agreement shows little, and RPBE has no dispersion, so it binds large fragments too weakly. A star marks what is adsorbed. Each fragment is alone in its cell on a clean face, where a film that grows is crowded and rough. Energies are electronic, with no zero-point energy unless they say so. The slab is Ti54Si36, with its lowest 48 atoms held, in a cell of 1.44 nm² by 27.5 Å, with a dipole correction. Its k-mesh is 2×2 shifted for structures and 3×3 shifted for energies, which are extrapolated from a Gaussian smearing of 0.2 eV. Each energy had a search for lower electronic states. rev-vdW-DF2's also tested for a magnet, and the other methods have spin only where it found one. Free molecules and solids were relaxed in rev-vdW-DF2 too, in cells and meshes of their own, and each method has one cutoff for them and the slab. Atoms count as bonded within 1.22 times the sum of their covalent radii plus 0.1 Å, and hollows of different stacking aren't told apart. Wavenumbers are with the slab held still, so by the reduced mass the stretch of a bond to one of its atoms is too low, by up to about half where that atom is much the lighter.", "search": "The learned potential PET-MAD relaxed 112 starts, which were made by bringing the free molecule down onto the face, and as that could put its centre on the slab, 72 more that were docked. It then tried 96 changes to the lowest. Another learned potential relaxed 144 more starts. DFT relaxed 4 of the proposed structures.", "known_errors": ["Against 9 binding energies of H, O and small molecules on Ru, Rh and Ir, derived from measurements, the mean absolute error was 0.33 eV (29% of the mean size) in rev-vdW-DF2, 0.49 (43%) in r²SCAN+rVV10, 0.33 (29%) in optB88-vdW and 0.29 (25%) in RPBE. In rev-vdW-DF2, all of them were too strong. RPBE's error is mostly that of NH₃ and two alkanes, which it binds too weakly or not at all. In rev-vdW-DF2, 7 differences between them of over 0.2 eV (0.61 on average) were 25% off, and 100% had the right sign. So rev-vdW-DF2 missed our pass mark (0.2 eV and 25%, with differences under 50% off and 85% right in sign). Trends between faces are barely tested. No measured case had a halogen, a precursor or a large ligand, or was on Mo or a compound.", "In all 26 whole reactions that were checked against tabulated enthalpies (of metal halides, carbonyls and RuO₄), all four methods put the way from the gaseous precursor to the film too far uphill, by a mean 1.6 to 1.9 eV a molecule (47% to 57% of the mean size). Their spread doesn't show this error, and how it's shared among the steps is unknown.", "A random 75 early fragments were searched again, about three times as hard and from another seed. In rev-vdW-DF2 that found a state over 0.1 eV lower (3% of a mean formation energy) in 6 of them, by at most 0.8 eV. The larger ones among them had had about 50 to 65 starts on PET-MAD, where later ones have 112."], "first_starts_that_became_something_else_on_PET-MAD": {"TiI3* + I*": 42, "TiI2* + 2 I*": 39, "TiI* + 3 I*": 11}, "adsorption_energy_eV": {"reaction": "TiI4(g) → TiI4*", "rev-vdW-DF2": -3.63, "r²SCAN+rVV10": -3.75, "optB88-vdW": -3.55, "RPBE": -1.66, "range": "2.09 eV, 66% of their mean size (0.20 eV without RPBE)", "signs": "agree"}, "formation_energy_eV": {"reaction": "Ti(solid) + 4 HI(g) → TiI4* + 2 H2(g)", "rev-vdW-DF2": -8.12, "r²SCAN+rVV10": -8.52, "optB88-vdW": -8.29, "RPBE": -6.03, "range": "2.49 eV, 32% of their mean size (0.40 eV without RPBE)", "signs": "agree"}, "desorption": {"about": "Whole, by detailed balance with an ideal gas, assuming that every collision sticks with no barrier, on 15 sites a nm². It may react sooner. The adsorbate's atoms vibrate harmonically on a rigid slab, with imaginary modes and those under 50 cm⁻¹ raised to that, which understates the entropy of what is loosely bound.", "°C": [200, 300, 400], "rev-vdW-DF2_zero_point_change_on_adsorbing_eV": 0.01, "free_energy_of_adsorption_at_10_Pa_eV": {"rev-vdW-DF2": [-2.23, -1.95, -1.68], "r²SCAN+rVV10": [-2.34, -2.07, -1.79], "optB88-vdW": [-2.15, -1.87, -1.6], "RPBE": [-0.25, 0.02, 0.3]}, "log10_rate_constant_per_s": {"rev-vdW-DF2": [-20.2, -13.7, -9.1], "r²SCAN+rVV10": [-21.4, -14.7, -10.0], "optB88-vdW": [-19.3, -13.0, -8.5], "RPBE": [0.8, 3.7, 5.7], "range": [22.2, 18.4, 15.7], "range_without_RPBE": [2.1, 1.7, 1.5]}}, "in_rev-vdW-DF2": {"bonded": "Ti to 1 Si and 2 Ti; I to 1 Ti (×3); I to 3 Ti", "bonds_to_the_slab_Å": {"Ti1–Si(s)": [2.41], "Ti1–Ti(s)": [3.21, 3.21], "I2–Ti(s)": [3.08], "I3–Ti(s)": [2.78, 2.93, 2.93], "I4–Ti(s)": [2.81], "I5–Ti(s)": [3.08]}, "own_bonds_Å": {"Ti1–I2": 2.7, "Ti1–I3": 3.04, "Ti1–I4": 2.7, "Ti1–I5": 2.7}, "bader_charge_e": -0.83, "bader_charges_e": {"Ti1": 1.29, "I2": -0.51, "I3": -0.57, "I4": -0.53, "I5": -0.51}, "work_function_eV": {"clean": 4.54, "with_it": 4.46}, "d_band_centre_of_the_bonded_atoms_when_clean_eV": 0.95, "moment_of_the_cell_μB": {"clean": 2.07, "with_it": 1.53}, "largest_move_of_a_slab_atom_Å": 0.33, "wavenumbers_cm-1": "27 33 44 52 55 59 65 82 94 94 107 124 200 249 254", "poses_and_their_eV_above_it_on_the_structures_mesh": [["Ti to 1 Si and 2 Ti; I to 1 Ti (×3); I to 3 Ti", 0.0], ["Ti to 1 Si; I to 1 Ti (×3)", 0.67], ["Ti to 3 Ti; I to 1 Ti (×3)", 0.98]], "structure_Å": "Ti1 0.00 0.00 2.15; I2 2.55 -0.58 2.83; I3 0.00 -3.04 2.06; I4 0.00 2.62 2.82; I5 -2.55 -0.58 2.83; Ti(s) -1.75 -1.75 0.10; Ti(s) 1.75 -1.75 0.10; Si(s) 0.00 0.11 -0.25; Ti(s) 0.00 -4.55 -0.27; Ti(s) 0.00 2.76 0.01"}, "doubts": ["Some of these results are doubtful; see the notes after them."], "notes_on_the_results": {"doubts": ["It has no spin in r²SCAN+rVV10, which would make the slab a stronger magnet. Its energy includes rev-vdW-DF2's change with spin less the clean slab's, of -0.01 eV.", "It had the program's warning on its electronic state: unconfirmed state.", "In DFT 1 of its 4 starts didn't stay whole, and the lowest of those became TiI2* + 2 I*, so this minimum may be a high and short-lived one, whose energy is no guide to how strongly the face binds it."]}, "run_times": ["a search for a fragment's poses with the learned potential PET-MAD (95 atoms): 1,483 s on 16 vCPUs (Intel Xeon).", "relaxations with a learned potential, and not DFT (95 atoms): 17 s on one shared H100.", "rev-vdW-DF2 relaxation of a slab, 5 runs (90 to 95 atoms): 360 to 2,344 s each on 16 vCPUs (AMD EPYC, Intel Xeon).", "rev-vdW-DF2 single point on a slab, with a search for lower electronic states, 5 runs (90 to 95 atoms): 97 to 3,225 s each on 16 vCPUs (AMD EPYC).", "r²SCAN+rVV10 single point on a slab, with a search for lower electronic states, 2 runs (90 to 95 atoms): 168 to 719 s each on 16 vCPUs (AMD EPYC, Intel Xeon).", "optB88-vdW single point on a slab, with a search for lower electronic states, 2 runs (90 to 95 atoms): 2,312 to 2,684 s each on 16 vCPUs (Intel Xeon).", "RPBE single point on a slab, with a search for lower electronic states, 2 runs (90 to 95 atoms): 973 to 1,851 s each on 16 vCPUs (AMD EPYC).", "rev-vdW-DF2 force constants of an adsorbate by finite differences in the DFT code (95 atoms): 1,521 s on 16 vCPUs (Intel Xeon)."]}